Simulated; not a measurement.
{"material": "amorphous Zn₀.₉Ta₀.₁O₁.₁₅ on 4H-SiC", "family": "amorphous insulators on GaN and silicon carbide", "design": {"channel": "4H-SiC", "host": "Zn", "guest": "Ta", "share": 0.1, "nitrogen": 0}, "what": "one periodic stack of amorphous Zn₀.₉Ta₀.₁O₁.₁₅ and 4H-SiC(0001), with two interfaces", "formula": "Ta6Zn51C120H24O78Si120", "method": "Quenched from the melt with the learned potential PET-MAD, and partly relaxed in r²SCAN with the channel's inner planes held. The barriers use this stack's line-up, HSE06 edges for the channel, and dielectric-dependent PBE0 edges for the vibrating glass. The channel is two mirrored halves, whose backs are capped with hydrogen and face each other across a gap.", "check_against_measurements": {"summary": "Barriers for holes were compared with 18 photoemission values from three groups, mostly of simple oxides on GaN. A change of insulator within one group's values was 0.63 eV off, against 1.03 eV for predicting no change, but among the metal oxides alone it was hardly better than predicting no change. Barriers for electrons failed the same check (1.6 eV off, no better than no change), and oxynitrides, the interface's own dipole and the other properties are unchecked.", "properties": {"barrier for holes": {"bar": "missed, with an error in a change of 0.63 eV, where 0.5 was allowed and predicting no change gives 1.03", "least_change_taken_as_resolved": "0.65 eV"}}, "failed": {"barrier for electrons": "an error in a change of 1.63 eV, against a bar of 0.50 and 1.60 for predicting no change"}}, "known_limit": "Against 12 measured cases on GaN and SiC, ten of this method's conduction edges were within about 0.8 eV, as often high as low. MgO's was about 3 eV too low, and that of an oxide of Al and Ti 1.5 eV too high. So a change in the barrier for electrons between insulators was no better than predicting none.", "caveats": ["By our own rule, a cell is partly crystallised if its cations' strongest Bragg peak is over half a perfect crystal's. Glassy ones have 0.15 to 0.4 of it, and some lie between.", "The hybrid's gaps of these glasses can miss those of real films by about 2 eV either way. Silica's is 9.9 eV against a measured 8.9 (Afanas'ev and Stesmans, 2000), and MgO's barriers on GaN are 2.3 eV for holes and 0.1 for electrons, against a measured 1.2 and 2.8 (Supardan and colleagues, 2019)."], "quench_ps": 15.3, "partly_crystallised": false, "strongest_bragg_peak_of_the_cations": 0.447, "barriers_ev": {"electrons": -1.248, "holes": 1.674}, "r2scan_gap_at_one_k_point_ev": 1.801, "largest_force_left_ev_angstrom": 0.127, "structure_from_learned_potential": {"lattice_angstrom": [[9.228, 5.328, 0.0], [-9.228, 5.328, 0.0], [0.0, 0.0, 45.758]], "sites_fractional": [["Si", 0.004, 0.5055, 0.5992], ["Si", 0.1719, 0.8395, 0.5987], ["Si", 0.0039, 0.0049, 0.5981], ["Si", 0.1716, 0.3407, 0.5992], ["Si", 0.3371, 0.6722, 0.5995], ["Si", 0.3386, 0.1743, 0.5988], ["Si", 0.5033, 0.5055, 0.5991], ["Si", 0.6707, 0.8398, 0.5991], ["Si", 0.5047, 0.0069, 0.5993], ["Si", 0.6715, 0.3405, 0.5993], ["Si", 0.8385, 0.6718, 0.5987], ["Si", 0.8369, 0.1724, 0.5989], ["C", 0.1703, 0.6714, 0.5854], ["C", 0.3376, 0.0059, 0.5853], ["C", 0.1706, 0.1728, 0.5853], ["C", 0.3369, 0.5055, 0.5854], ["C", 0.5032, 0.8386, 0.5856], ["C", 0.5048, 0.3394, 0.5852], ["C", 0.6707, 0.672, 0.5856], ["C", 0.8366, 0.0053, 0.5851], ["C", 0.6706, 0.1728, 0.5855], ["C", 0.8373, 0.5048, 0.5852], ["C", 0.0042, 0.838, 0.585], ["C", 0.0038, 0.3383, 0.5855], ["Si", 0.1672, 0.6673, 0.5441], ["Si", 0.334, 0.0009, 0.544], ["Si", 0.1673, 0.1678, 0.544], ["Si", 0.3338, 0.5008, 0.5441], ["Si", 0.5003, 0.8341, 0.5442], ["Si", 0.5008, 0.3343, 0.544], ["Si", 0.6672, 0.6675, 0.5441], ["Si", 0.8336, 0.0008, 0.5439], ["Si", 0.6672, 0.1677, 0.5441], ["Si", 0.8338, 0.5006, 0.544], ["Si", 0.0006, 0.8339, 0.5438], ["Si", 0.0006, 0.3341, 0.5441], ["C", 0.1667, 0.5, 0.5302], ["C", 0.3333, 0.8333, 0.5302], ["C", 0.1667, 1.0, 0.5302], ["C", 0.3333, 0.3333, 0.5302], ["C", 0.5, 0.6667, 0.5302], ["C", 0.5, 0.1667, 0.5302], ["C", 0.6667, 0.5, 0.5302], ["C", 0.8333, 0.8333, 0.5302], ["C", 0.6667, 1.0, 0.5302], ["C", 0.8333, 0.3333, 0.5302], ["C", 0.0, 0.6667, 0.5302], ["C", 0.0, 0.1667, 0.5302], ["Si", 0.1667, 0.5, 0.4888], ["Si", 0.3333, 0.8333, 0.4888], ["Si", 0.1667, 1.0, 0.4888], ["Si", 0.3333, 0.3333, 0.4888], ["Si", 0.5, 0.6667, 0.4888], ["Si", 0.5, 0.1667, 0.4888], ["Si", 0.6667, 0.5, 0.4888], ["Si", 0.8333, 0.8333, 0.4888], ["Si", 0.6667, 1.0, 0.4888], ["Si", 0.8333, 0.3333, 0.4888], ["Si", 0.0, 0.6667, 0.4888], ["Si", 0.0, 0.1667, 0.4888], ["C", 0.1667, 0.6667, 0.4751], ["C", 0.3333, 0.0, 0.4751], ["C", 0.1667, 0.1667, 0.4751], ["C", 0.3333, 0.5, 0.4751], ["C", 0.5, 0.8333, 0.4751], ["C", 0.5, 0.3333, 0.4751], ["C", 0.6667, 0.6667, 0.4751], ["C", 0.8333, 0.0, 0.4751], ["C", 0.6667, 0.1667, 0.4751], ["C", 0.8333, 0.5, 0.4751], ["C", 0.0, 0.8333, 0.4751], ["C", 0.0, 0.3333, 0.4751], ["Si", 0.1667, 0.6667, 0.4338], ["Si", 0.3333, 0.0, 0.4338], ["Si", 0.1667, 0.1667, 0.4338], ["Si", 0.3333, 0.5, 0.4338], ["Si", 0.5, 0.8333, 0.4338], ["Si", 0.5, 0.3333, 0.4338], ["Si", 0.6667, 0.6667, 0.4338], ["Si", 0.8333, 0.0, 0.4338], ["Si", 0.6667, 0.1667, 0.4338], ["Si", 0.8333, 0.5, 0.4338], ["Si", 0.0, 0.8333, 0.4338], ["Si", 0.0, 0.3333, 0.4338], ["C", 1.0, 0.5, 0.4202], ["C", 0.1667, 0.8333, 0.4202], ["C", 0.0, 0.0, 0.4202], ["C", 0.1667, 0.3333, 0.4202], ["C", 0.3333, 0.6667, 0.4202], ["C", 0.3333, 0.1667, 0.4202], ["C", 0.5, 0.5, 0.4202], ["C", 0.6667, 0.8333, 0.4202], ["C", 0.5, 1.0, 0.4202], ["C", 0.6667, 0.3333, 0.4202], ["C", 0.8333, 0.6667, 0.4202], ["C", 0.8333, 0.1667, 0.4202], ["Si", 1.0, 0.5, 0.3788], ["Si", 0.1667, 0.8333, 0.3788], ["Si", 0.0, 0.0, 0.3788], ["Si", 0.1667, 0.3333, 0.3788], ["Si", 0.3333, 0.6667, 0.3788], ["Si", 0.3333, 0.1667, 0.3788], ["Si", 0.5, 0.5, 0.3788], ["Si", 0.6667, 0.8333, 0.3788], ["Si", 0.5, 1.0, 0.3788], ["Si", 0.6667, 0.3333, 0.3788], ["Si", 0.8333, 0.6667, 0.3788], ["Si", 0.8333, 0.1667, 0.3788], ["C", 0.1667, 0.6667, 0.365], ["C", 0.3333, 0.0, 0.365], ["C", 0.1667, 0.1667, 0.365], ["C", 0.3333, 0.5, 0.365], ["C", 0.5, 0.8333, 0.365], ["C", 0.5, 0.3333, 0.365], ["C", 0.6667, 0.6667, 0.365], ["C", 0.8333, 0.0, 0.365], ["C", 0.6667, 0.1667, 0.365], ["C", 0.8333, 0.5, 0.365], ["C", 0.0, 0.8333, 0.365], ["C", 0.0, 0.3333, 0.365], ["H", 0.1667, 0.6667, 0.3416], ["H", 0.3333, 0.0, 0.3416], ["H", 0.1667, 0.1667, 0.3416], ["H", 0.3333, 0.5, 0.3416], ["H", 0.5, 0.8333, 0.3416], ["H", 0.5, 0.3333, 0.3416], ["H", 0.6667, 0.6667, 0.3416], ["H", 0.8333, 0.0, 0.3416], ["H", 0.6667, 0.1667, 0.3416], ["H", 0.8333, 0.5, 0.3416], ["H", 0.0, 0.8333, 0.3416], ["H", 0.0, 0.3333, 0.3416], ["Si", 0.9936, 0.4984, 0.0016], ["Si", 0.162, 0.8298, 0.9987], ["Si", 0.9949, 0.9964, 0.9982], ["Si", 0.1615, 0.3295, 0.9997], ["Si", 0.3319, 0.6653, 0.0007], ["Si", 0.3273, 0.1634, 0.9989], ["Si", 0.4933, 0.499, 0.0003], ["Si", 0.6615, 0.8286, 0.9997], ["Si", 0.4985, 0.9993, 0.9993], ["Si", 0.6584, 0.33, 0.0019], ["Si", 0.8308, 0.6656, 0.0001], ["Si", 0.8286, 0.1672, 0.9993], ["C", 0.1641, 0.665, 0.0135], ["C", 0.3304, 0.9976, 0.0127], ["C", 0.1612, 0.1633, 0.013], ["C", 0.3277, 0.4972, 0.014], ["C", 0.4976, 0.8322, 0.0136], ["C", 0.4922, 0.3315, 0.0138], ["C", 0.6631, 0.6645, 0.0137], ["C", 0.8288, 0.9983, 0.0123], ["C", 0.6631, 0.1648, 0.0142], ["C", 0.8281, 0.4985, 0.0146], ["C", 0.9973, 0.8322, 0.0132], ["C", 0.9961, 0.3313, 0.0136], ["Si", 0.1665, 0.6667, 0.055], ["Si", 0.3328, 0.9996, 0.0544], ["Si", 0.1656, 0.1658, 0.0545], ["Si", 0.3323, 0.4993, 0.0551], ["Si", 0.4998, 0.8334, 0.055], ["Si", 0.4982, 0.3329, 0.055], ["Si", 0.6663, 0.6664, 0.055], ["Si", 0.8327, 0.9997, 0.0543], ["Si", 0.6661, 0.1661, 0.0551], ["Si", 0.8326, 0.5, 0.0554], ["Si", 0.9998, 0.8336, 0.0546], ["Si", 0.9993, 0.3327, 0.055], ["C", 0.1667, 0.5, 0.0687], ["C", 0.3333, 0.8333, 0.0687], ["C", 0.1667, 1.0, 0.0687], ["C", 0.3333, 0.3333, 0.0687], ["C", 0.5, 0.6667, 0.0687], ["C", 0.5, 0.1667, 0.0687], ["C", 0.6667, 0.5, 0.0687], ["C", 0.8333, 0.8333, 0.0687], ["C", 0.6667, 1.0, 0.0687], ["C", 0.8333, 0.3333, 0.0687], ["C", 0.0, 0.6667, 0.0687], ["C", 0.0, 0.1667, 0.0687], ["Si", 0.1667, 0.5, 0.1101], ["Si", 0.3333, 0.8333, 0.1101], ["Si", 0.1667, 1.0, 0.1101], ["Si", 0.3333, 0.3333, 0.1101], ["Si", 0.5, 0.6667, 0.1101], ["Si", 0.5, 0.1667, 0.1101], ["Si", 0.6667, 0.5, 0.1101], ["Si", 0.8333, 0.8333, 0.1101], ["Si", 0.6667, 1.0, 0.1101], ["Si", 0.8333, 0.3333, 0.1101], ["Si", 0.0, 0.6667, 0.1101], ["Si", 0.0, 0.1667, 0.1101], ["C", 0.1667, 0.6667, 0.1238], ["C", 0.3333, 0.0, 0.1238], ["C", 0.1667, 0.1667, 0.1238], ["C", 0.3333, 0.5, 0.1238], ["C", 0.5, 0.8333, 0.1238], ["C", 0.5, 0.3333, 0.1238], ["C", 0.6667, 0.6667, 0.1238], ["C", 0.8333, 0.0, 0.1238], ["C", 0.6667, 0.1667, 0.1238], ["C", 0.8333, 0.5, 0.1238], ["C", 0.0, 0.8333, 0.1238], ["C", 0.0, 0.3333, 0.1238], ["Si", 0.1667, 0.6667, 0.1651], ["Si", 0.3333, 0.0, 0.1651], ["Si", 0.1667, 0.1667, 0.1651], ["Si", 0.3333, 0.5, 0.1651], ["Si", 0.5, 0.8333, 0.1651], ["Si", 0.5, 0.3333, 0.1651], ["Si", 0.6667, 0.6667, 0.1651], ["Si", 0.8333, 0.0, 0.1651], ["Si", 0.6667, 0.1667, 0.1651], ["Si", 0.8333, 0.5, 0.1651], ["Si", 0.0, 0.8333, 0.1651], ["Si", 0.0, 0.3333, 0.1651], ["C", 1.0, 0.5, 0.1787], ["C", 0.1667, 0.8333, 0.1787], ["C", 0.0, 0.0, 0.1787], ["C", 0.1667, 0.3333, 0.1787], ["C", 0.3333, 0.6667, 0.1787], ["C", 0.3333, 0.1667, 0.1787], ["C", 0.5, 0.5, 0.1787], ["C", 0.6667, 0.8333, 0.1787], ["C", 0.5, 1.0, 0.1787], ["C", 0.6667, 0.3333, 0.1787], ["C", 0.8333, 0.6667, 0.1787], ["C", 0.8333, 0.1667, 0.1787], ["Si", 1.0, 0.5, 0.2201], ["Si", 0.1667, 0.8333, 0.2201], ["Si", 0.0, 0.0, 0.2201], ["Si", 0.1667, 0.3333, 0.2201], ["Si", 0.3333, 0.6667, 0.2201], ["Si", 0.3333, 0.1667, 0.2201], ["Si", 0.5, 0.5, 0.2201], ["Si", 0.6667, 0.8333, 0.2201], ["Si", 0.5, 1.0, 0.2201], ["Si", 0.6667, 0.3333, 0.2201], ["Si", 0.8333, 0.6667, 0.2201], ["Si", 0.8333, 0.1667, 0.2201], ["C", 0.1667, 0.6667, 0.2339], ["C", 0.3333, 0.0, 0.2339], ["C", 0.1667, 0.1667, 0.2339], ["C", 0.3333, 0.5, 0.2339], ["C", 0.5, 0.8333, 0.2339], ["C", 0.5, 0.3333, 0.2339], ["C", 0.6667, 0.6667, 0.2339], ["C", 0.8333, 0.0, 0.2339], ["C", 0.6667, 0.1667, 0.2339], ["C", 0.8333, 0.5, 0.2339], ["C", 0.0, 0.8333, 0.2339], ["C", 0.0, 0.3333, 0.2339], ["H", 0.1667, 0.6667, 0.2573], ["H", 0.3333, 0.0, 0.2573], ["H", 0.1667, 0.1667, 0.2573], ["H", 0.3333, 0.5, 0.2573], ["H", 0.5, 0.8333, 0.2573], ["H", 0.5, 0.3333, 0.2573], ["H", 0.6667, 0.6667, 0.2573], ["H", 0.8333, 0.0, 0.2573], ["H", 0.6667, 0.1667, 0.2573], ["H", 0.8333, 0.5, 0.2573], ["H", 0.0, 0.8333, 0.2573], ["H", 0.0, 0.3333, 0.2573], ["O", 0.6369, 0.1299, 0.8736], ["O", 0.7958, 0.8614, 0.7904], ["O", 0.821, 0.1747, 0.9631], ["O", 0.6507, 0.8186, 0.9633], ["Zn", 0.3278, 0.6036, 0.7733], ["Ta", 0.4785, 0.6574, 0.9336], ["Zn", 0.6859, 0.1319, 0.8325], ["Zn", 0.3493, 0.8487, 0.6598], ["O", 0.7173, 0.6859, 0.8564], ["O", 0.8778, 0.8793, 0.7359], ["O", 0.3529, 0.0346, 0.6859], ["Zn", 0.6697, 0.6572, 0.7739], ["Zn", 0.4995, 0.5203, 0.7162], ["O", 0.6912, 0.1937, 0.6876], ["O", 0.6375, 0.6408, 0.9179], ["Zn", 0.4583, 0.8736, 0.8161], ["Zn", 0.3928, 0.7187, 0.7166], ["Zn", 0.8122, 0.3378, 0.946], ["O", 0.1098, 0.5815, 0.9144], ["O", 0.9867, 0.4977, 0.9657], ["O", 0.1604, 0.8221, 0.963], ["O", 0.1583, 0.6209, 0.8543], ["O", 0.9036, 0.393, 0.7456], ["Zn", 0.8399, 0.8434, 0.6594], ["O", 0.5104, 0.822, 0.9132], ["Zn", 0.7828, 0.5179, 0.8191], ["O", 0.776, 0.4495, 0.9161], ["O", 0.2353, 0.3974, 0.8593], ["O", 0.526, 0.406, 0.8829], ["Zn", 0.1542, 0.4939, 0.9473], ["Ta", 0.155, 0.4934, 0.8825], ["O", 0.8265, 0.2287, 0.8013], ["O", 0.517, 0.6967, 0.7532], ["O", 0.0174, 0.1851, 0.7342], ["O", 0.5585, 0.2278, 0.7419], ["O", 0.6895, 0.6811, 0.6836], ["Zn", 0.6635, 0.1688, 0.7695], ["O", 0.006, 0.0066, 0.6339], ["O", 0.1745, 0.3476, 0.6355], ["Zn", 0.012, 0.1807, 0.6555], ["O", 0.5099, 0.015, 0.6351], ["O", 0.1778, 0.4197, 0.79], ["Zn", 0.2239, 0.8197, 0.764], ["O", 0.2874, 0.1874, 0.8369], ["O", 0.0872, 0.1261, 0.7923], ["O", 0.0422, 0.7077, 0.7367], ["O", 0.8685, 0.0342, 0.6844], ["Zn", 0.2176, 0.3188, 0.8205], ["O", 0.9219, 0.7531, 0.9074], ["O", 0.2904, 0.9786, 0.9046], ["O", 0.8615, 0.529, 0.6924], ["O", 0.8399, 0.1772, 0.635], ["Zn", 0.3214, 0.2841, 0.8776], ["O", 0.1586, 0.3278, 0.9635], ["Zn", 0.087, 0.0231, 0.8323], ["Zn", 0.5309, 0.0316, 0.7144], ["Zn", 0.346, 0.3557, 0.6633], ["O", 0.4928, 0.511, 0.9643], ["O", 0.3405, 0.6577, 0.9645], ["O", 0.1715, 0.0307, 0.7346], ["O", 0.0177, 0.8689, 0.6855], ["O", 0.3437, 0.1832, 0.6345], ["Zn", 0.9886, 0.42, 0.7864], ["O", 0.3165, 0.1536, 0.9631], ["Zn", 0.5126, 0.1857, 0.6603], ["O", 0.8311, 0.6648, 0.9643], ["Zn", 0.9006, 0.0982, 0.8026], ["Zn", 0.1952, 0.8715, 0.7096], ["Ta", 0.0242, 0.043, 0.7106], ["O", 0.6487, 0.3281, 0.9666], ["Ta", 0.7127, 0.5617, 0.8845], ["O", 0.3699, 0.3475, 0.744], ["O", 0.3388, 0.6757, 0.6353], ["O", 0.9909, 0.9957, 0.9623], ["Zn", 0.0971, 0.9154, 0.8918], ["Zn", 0.6566, 0.4935, 0.947], ["O", 0.3302, 0.9151, 0.8423], ["Zn", 0.6809, 0.0166, 0.6626], ["Zn", 0.8388, 0.6954, 0.7144], ["O", 0.6759, 0.8482, 0.635], ["O", 0.1768, 0.8446, 0.6348], ["O", 0.6768, 0.3487, 0.6355], ["Zn", 0.4309, 0.0217, 0.8776], ["O", 0.5123, 0.3507, 0.6869], ["O", 0.6188, 0.9107, 0.8395], ["O", 0.6743, 0.5464, 0.7384], ["Zn", 0.333, 0.9896, 0.9448], ["Zn", 0.366, 0.0901, 0.8162], ["O", 0.1554, 0.8977, 0.7951], ["O", 0.1664, 0.6838, 0.6849], ["Zn", 0.9624, 0.1253, 0.8851], ["Ta", 0.1377, 0.7511, 0.827], ["Zn", 0.5394, 0.37, 0.7658], ["O", 0.0091, 0.3825, 0.6891], ["O", 0.9709, 0.3205, 0.8845], ["Zn", 0.6849, 0.3769, 0.7132], ["O", 0.8, 0.4791, 0.8587], ["Zn", 0.003, 0.6699, 0.9362], ["Zn", 0.1579, 0.1621, 0.9419], ["O", 0.3675, 0.538, 0.6873], ["O", 0.9232, 0.0436, 0.8448], ["Zn", 0.1823, 0.2828, 0.7599], ["O", 0.3182, 0.5214, 0.911], ["Zn", 0.6492, 0.9344, 0.8814], ["O", 0.9822, 0.586, 0.8065], ["O", 0.0051, 0.5084, 0.6351], ["Zn", 0.3664, 0.1906, 0.7176], ["O", 0.622, 0.4919, 0.7989], ["O", 0.1742, 0.1777, 0.6833], ["O", 0.1419, 0.1349, 0.8994], ["Zn", 0.8439, 0.8456, 0.9345], ["Zn", 0.0197, 0.9374, 0.7707], ["Zn", 0.8457, 0.3495, 0.6602], ["O", 0.5296, 0.0848, 0.8025], ["Zn", 0.6724, 0.9975, 0.9424], ["Zn", 0.6684, 0.5161, 0.6595], ["O", 0.5028, 0.5078, 0.6348], ["Zn", 0.1857, 0.0179, 0.6572], ["Zn", 0.8575, 0.2099, 0.7166], ["O", 0.5039, 0.9995, 0.9634], ["Zn", 0.7048, 0.8891, 0.7508], ["Zn", 0.0092, 0.6792, 0.6588], ["Zn", 0.7876, 0.3262, 0.884], ["O", 0.6986, 0.0565, 0.7408], ["Zn", 0.523, 0.6919, 0.6623], ["Ta", 0.0365, 0.5385, 0.7188], ["O", 0.051, 0.8361, 0.8495], ["O", 0.5109, 0.8594, 0.6852], ["O", 0.8011, 0.9907, 0.9103], ["O", 0.3612, 0.8763, 0.7341], ["O", 0.2078, 0.5679, 0.7369], ["O", 0.8448, 0.6739, 0.6347], ["Zn", 0.7583, 0.8434, 0.8326], ["O", 0.2844, 0.7344, 0.7972], ["Zn", 0.1892, 0.5177, 0.6633]]}, "structure_after_r2scan": {"lattice_angstrom": [[9.228, 5.328, 0.0], [-9.228, 5.328, 0.0], [0.0, 0.0, 45.758]], "sites_fractional": [["Si", 0.0029, 0.5022, 0.5991], ["Si", 0.1709, 0.8361, 0.5986], ["Si", 0.0028, 0.0017, 0.5981], ["Si", 0.1704, 0.3373, 0.5992], ["Si", 0.3361, 0.669, 0.5993], ["Si", 0.3374, 0.171, 0.5987], ["Si", 0.5021, 0.5022, 0.599], ["Si", 0.6697, 0.8366, 0.599], ["Si", 0.5038, 0.0038, 0.5991], ["Si", 0.6704, 0.3371, 0.5992], ["Si", 0.8375, 0.6686, 0.5986], ["Si", 0.836, 0.1692, 0.5989], ["C", 0.1693, 0.6686, 0.5855], ["C", 0.3366, 0.0032, 0.5854], ["C", 0.1695, 0.1699, 0.5854], ["C", 0.3358, 0.5025, 0.5854], ["C", 0.5025, 0.8359, 0.5856], ["C", 0.5037, 0.3365, 0.5853], ["C", 0.6697, 0.6691, 0.5857], ["C", 0.8358, 0.0025, 0.5852], ["C", 0.6698, 0.17, 0.5855], ["C", 0.8363, 0.5019, 0.5852], ["C", 0.0034, 0.8352, 0.5851], ["C", 0.0029, 0.3355, 0.5856], ["Si", 0.167, 0.6668, 0.5441], ["Si", 0.3339, 0.0004, 0.544], ["Si", 0.1671, 0.1674, 0.544], ["Si", 0.3336, 0.5003, 0.5441], ["Si", 0.5002, 0.8336, 0.5442], ["Si", 0.5007, 0.3338, 0.544], ["Si", 0.6671, 0.667, 0.5441], ["Si", 0.8335, 0.0004, 0.5439], ["Si", 0.6671, 0.1672, 0.5441], ["Si", 0.8337, 0.5001, 0.544], ["Si", 0.0005, 0.8334, 0.5439], ["Si", 0.0005, 0.3336, 0.5441], ["C", 0.1667, 0.5, 0.5302], ["C", 0.3333, 0.8333, 0.5302], ["C", 0.1667, 1.0, 0.5302], ["C", 0.3333, 0.3333, 0.5302], ["C", 0.5, 0.6667, 0.5302], ["C", 0.5, 0.1667, 0.5302], ["C", 0.6667, 0.5, 0.5302], ["C", 0.8333, 0.8333, 0.5302], ["C", 0.6667, 1.0, 0.5302], ["C", 0.8333, 0.3333, 0.5302], ["C", 0.0, 0.6667, 0.5302], ["C", 0.0, 0.1667, 0.5302], ["Si", 0.1667, 0.5, 0.4888], ["Si", 0.3333, 0.8333, 0.4888], ["Si", 0.1667, 1.0, 0.4888], ["Si", 0.3333, 0.3333, 0.4888], ["Si", 0.5, 0.6667, 0.4888], ["Si", 0.5, 0.1667, 0.4888], ["Si", 0.6667, 0.5, 0.4888], ["Si", 0.8333, 0.8333, 0.4888], ["Si", 0.6667, 1.0, 0.4888], ["Si", 0.8333, 0.3333, 0.4888], ["Si", 0.0, 0.6667, 0.4888], ["Si", 0.0, 0.1667, 0.4888], ["C", 0.1667, 0.6667, 0.4751], ["C", 0.3333, 0.0, 0.4751], ["C", 0.1667, 0.1667, 0.4751], ["C", 0.3333, 0.5, 0.4751], ["C", 0.5, 0.8333, 0.4751], ["C", 0.5, 0.3333, 0.4751], ["C", 0.6667, 0.6667, 0.4751], ["C", 0.8333, 0.0, 0.4751], ["C", 0.6667, 0.1667, 0.4751], ["C", 0.8333, 0.5, 0.4751], ["C", 0.0, 0.8333, 0.4751], ["C", 0.0, 0.3333, 0.4751], ["Si", 0.1667, 0.6667, 0.4338], ["Si", 0.3333, 0.0, 0.4338], ["Si", 0.1667, 0.1667, 0.4338], ["Si", 0.3333, 0.5, 0.4338], ["Si", 0.5, 0.8333, 0.4338], ["Si", 0.5, 0.3333, 0.4338], ["Si", 0.6667, 0.6667, 0.4338], ["Si", 0.8333, 0.0, 0.4338], ["Si", 0.6667, 0.1667, 0.4338], ["Si", 0.8333, 0.5, 0.4338], ["Si", 0.0, 0.8333, 0.4338], ["Si", 0.0, 0.3333, 0.4338], ["C", 1.0, 0.5, 0.4202], ["C", 0.1667, 0.8333, 0.4202], ["C", 0.0, 0.0, 0.4202], ["C", 0.1667, 0.3333, 0.4202], ["C", 0.3333, 0.6667, 0.4202], ["C", 0.3333, 0.1667, 0.4202], ["C", 0.5, 0.5, 0.4202], ["C", 0.6667, 0.8333, 0.4202], ["C", 0.5, 1.0, 0.4202], ["C", 0.6667, 0.3333, 0.4202], ["C", 0.8333, 0.6667, 0.4202], ["C", 0.8333, 0.1667, 0.4202], ["Si", 1.0, 0.5, 0.3788], ["Si", 0.1667, 0.8333, 0.3788], ["Si", 0.0, 0.0, 0.3788], ["Si", 0.1667, 0.3333, 0.3788], ["Si", 0.3333, 0.6667, 0.3788], ["Si", 0.3333, 0.1667, 0.3788], ["Si", 0.5, 0.5, 0.3788], ["Si", 0.6667, 0.8333, 0.3788], ["Si", 0.5, 1.0, 0.3788], ["Si", 0.6667, 0.3333, 0.3788], ["Si", 0.8333, 0.6667, 0.3788], ["Si", 0.8333, 0.1667, 0.3788], ["C", 0.1667, 0.6667, 0.365], ["C", 0.3333, 0.0, 0.365], ["C", 0.1667, 0.1667, 0.365], ["C", 0.3333, 0.5, 0.365], ["C", 0.5, 0.8333, 0.365], ["C", 0.5, 0.3333, 0.365], ["C", 0.6667, 0.6667, 0.365], ["C", 0.8333, 0.0, 0.365], ["C", 0.6667, 0.1667, 0.365], ["C", 0.8333, 0.5, 0.365], ["C", 0.0, 0.8333, 0.365], ["C", 0.0, 0.3333, 0.365], ["H", 0.1667, 0.6667, 0.3416], ["H", 0.3333, 0.0, 0.3416], ["H", 0.1667, 0.1667, 0.3416], ["H", 0.3333, 0.5, 0.3416], ["H", 0.5, 0.8333, 0.3416], ["H", 0.5, 0.3333, 0.3416], ["H", 0.6667, 0.6667, 0.3416], ["H", 0.8333, 0.0, 0.3416], ["H", 0.6667, 0.1667, 0.3416], ["H", 0.8333, 0.5, 0.3416], ["H", 0.0, 0.8333, 0.3416], ["H", 0.0, 0.3333, 0.3416], ["Si", 0.9947, 0.4976, 0.0016], ["Si", 0.1629, 0.829, 0.9988], ["Si", 0.9955, 0.9953, 0.9984], ["Si", 0.1623, 0.3283, 0.9998], ["Si", 0.3327, 0.664, 0.0007], ["Si", 0.3286, 0.1625, 0.9989], ["Si", 0.4943, 0.4979, 0.0006], ["Si", 0.6621, 0.8271, 0.9999], ["Si", 0.4999, 0.9983, 0.9992], ["Si", 0.6592, 0.3289, 0.0018], ["Si", 0.8317, 0.6647, 0.0002], ["Si", 0.8296, 0.1658, 0.9993], ["C", 0.165, 0.6641, 0.0134], ["C", 0.3315, 0.9969, 0.0126], ["C", 0.1622, 0.1623, 0.013], ["C", 0.3284, 0.4962, 0.0141], ["C", 0.4982, 0.8311, 0.0135], ["C", 0.4932, 0.3305, 0.0137], ["C", 0.664, 0.6635, 0.0138], ["C", 0.8293, 0.9971, 0.0122], ["C", 0.664, 0.1641, 0.0141], ["C", 0.8289, 0.4974, 0.0145], ["C", 0.9981, 0.8314, 0.0133], ["C", 0.9968, 0.3306, 0.0135], ["Si", 0.1666, 0.6665, 0.0549], ["Si", 0.333, 0.9995, 0.0544], ["Si", 0.1658, 0.1657, 0.0545], ["Si", 0.3323, 0.4991, 0.0551], ["Si", 0.4998, 0.8331, 0.0549], ["Si", 0.4983, 0.3327, 0.055], ["Si", 0.6663, 0.6662, 0.055], ["Si", 0.8326, 0.9995, 0.0544], ["Si", 0.6662, 0.1659, 0.0551], ["Si", 0.8326, 0.4998, 0.0553], ["Si", 0.9999, 0.8333, 0.0546], ["Si", 0.9993, 0.3325, 0.0549], ["C", 0.1667, 0.5, 0.0687], ["C", 0.3333, 0.8333, 0.0687], ["C", 0.1667, 1.0, 0.0687], ["C", 0.3333, 0.3333, 0.0687], ["C", 0.5, 0.6667, 0.0687], ["C", 0.5, 0.1667, 0.0687], ["C", 0.6667, 0.5, 0.0687], ["C", 0.8333, 0.8333, 0.0687], ["C", 0.6667, 1.0, 0.0687], ["C", 0.8333, 0.3333, 0.0687], ["C", 0.0, 0.6667, 0.0687], ["C", 0.0, 0.1667, 0.0687], ["Si", 0.1667, 0.5, 0.1101], ["Si", 0.3333, 0.8333, 0.1101], ["Si", 0.1667, 1.0, 0.1101], ["Si", 0.3333, 0.3333, 0.1101], ["Si", 0.5, 0.6667, 0.1101], ["Si", 0.5, 0.1667, 0.1101], ["Si", 0.6667, 0.5, 0.1101], ["Si", 0.8333, 0.8333, 0.1101], ["Si", 0.6667, 1.0, 0.1101], ["Si", 0.8333, 0.3333, 0.1101], ["Si", 0.0, 0.6667, 0.1101], ["Si", 0.0, 0.1667, 0.1101], ["C", 0.1667, 0.6667, 0.1238], ["C", 0.3333, 0.0, 0.1238], ["C", 0.1667, 0.1667, 0.1238], ["C", 0.3333, 0.5, 0.1238], ["C", 0.5, 0.8333, 0.1238], ["C", 0.5, 0.3333, 0.1238], ["C", 0.6667, 0.6667, 0.1238], ["C", 0.8333, 0.0, 0.1238], ["C", 0.6667, 0.1667, 0.1238], ["C", 0.8333, 0.5, 0.1238], ["C", 0.0, 0.8333, 0.1238], ["C", 0.0, 0.3333, 0.1238], ["Si", 0.1667, 0.6667, 0.1651], ["Si", 0.3333, 0.0, 0.1651], ["Si", 0.1667, 0.1667, 0.1651], ["Si", 0.3333, 0.5, 0.1651], ["Si", 0.5, 0.8333, 0.1651], ["Si", 0.5, 0.3333, 0.1651], ["Si", 0.6667, 0.6667, 0.1651], ["Si", 0.8333, 0.0, 0.1651], ["Si", 0.6667, 0.1667, 0.1651], ["Si", 0.8333, 0.5, 0.1651], ["Si", 0.0, 0.8333, 0.1651], ["Si", 0.0, 0.3333, 0.1651], ["C", 1.0, 0.5, 0.1787], ["C", 0.1667, 0.8333, 0.1787], ["C", 0.0, 0.0, 0.1787], ["C", 0.1667, 0.3333, 0.1787], ["C", 0.3333, 0.6667, 0.1787], ["C", 0.3333, 0.1667, 0.1787], ["C", 0.5, 0.5, 0.1787], ["C", 0.6667, 0.8333, 0.1787], ["C", 0.5, 1.0, 0.1787], ["C", 0.6667, 0.3333, 0.1787], ["C", 0.8333, 0.6667, 0.1787], ["C", 0.8333, 0.1667, 0.1787], ["Si", 1.0, 0.5, 0.2201], ["Si", 0.1667, 0.8333, 0.2201], ["Si", 0.0, 0.0, 0.2201], ["Si", 0.1667, 0.3333, 0.2201], ["Si", 0.3333, 0.6667, 0.2201], ["Si", 0.3333, 0.1667, 0.2201], ["Si", 0.5, 0.5, 0.2201], ["Si", 0.6667, 0.8333, 0.2201], ["Si", 0.5, 1.0, 0.2201], ["Si", 0.6667, 0.3333, 0.2201], ["Si", 0.8333, 0.6667, 0.2201], ["Si", 0.8333, 0.1667, 0.2201], ["C", 0.1667, 0.6667, 0.2339], ["C", 0.3333, 0.0, 0.2339], ["C", 0.1667, 0.1667, 0.2339], ["C", 0.3333, 0.5, 0.2339], ["C", 0.5, 0.8333, 0.2339], ["C", 0.5, 0.3333, 0.2339], ["C", 0.6667, 0.6667, 0.2339], ["C", 0.8333, 0.0, 0.2339], ["C", 0.6667, 0.1667, 0.2339], ["C", 0.8333, 0.5, 0.2339], ["C", 0.0, 0.8333, 0.2339], ["C", 0.0, 0.3333, 0.2339], ["H", 0.1667, 0.6667, 0.2573], ["H", 0.3333, 0.0, 0.2573], ["H", 0.1667, 0.1667, 0.2573], ["H", 0.3333, 0.5, 0.2573], ["H", 0.5, 0.8333, 0.2573], ["H", 0.5, 0.3333, 0.2573], ["H", 0.6667, 0.6667, 0.2573], ["H", 0.8333, 0.0, 0.2573], ["H", 0.6667, 0.1667, 0.2573], ["H", 0.8333, 0.5, 0.2573], ["H", 0.0, 0.8333, 0.2573], ["H", 0.0, 0.3333, 0.2573], ["O", 0.6423, 0.1207, 0.8739], ["O", 0.799, 0.8486, 0.7904], ["O", 0.8232, 0.172, 0.963], ["O", 0.6514, 0.8146, 0.9633], ["Zn", 0.3291, 0.5917, 0.773], ["Ta", 0.4804, 0.653, 0.934], ["Zn", 0.6896, 0.1229, 0.8328], ["Zn", 0.3485, 0.8413, 0.6591], ["O", 0.7205, 0.673, 0.8559], ["O", 0.8768, 0.8646, 0.7355], ["O", 0.3505, 0.0235, 0.6857], ["Zn", 0.6722, 0.6442, 0.7738], ["Zn", 0.4972, 0.5085, 0.7162], ["O", 0.69, 0.1838, 0.6877], ["O", 0.6384, 0.6323, 0.9177], ["Zn", 0.4637, 0.8628, 0.8162], ["Zn", 0.387, 0.7041, 0.7152], ["Zn", 0.814, 0.335, 0.9466], ["O", 0.1132, 0.5758, 0.9139], ["O", 0.989, 0.4968, 0.9655], ["O", 0.1628, 0.8216, 0.963], ["O", 0.1638, 0.6102, 0.8543], ["O", 0.905, 0.3799, 0.7463], ["Zn", 0.8377, 0.8338, 0.6587], ["O", 0.5122, 0.8149, 0.9125], ["Zn", 0.7857, 0.5073, 0.8192], ["O", 0.7801, 0.4443, 0.9159], ["O", 0.2396, 0.3882, 0.8595], ["O", 0.5285, 0.3949, 0.8832], ["Zn", 0.1554, 0.4904, 0.9474], ["Ta", 0.1591, 0.4837, 0.883], ["O", 0.8303, 0.2162, 0.8015], ["O", 0.518, 0.6825, 0.7532], ["O", 0.0153, 0.1706, 0.7346], ["O", 0.559, 0.2145, 0.7417], ["O", 0.6872, 0.6707, 0.6832], ["Zn", 0.6668, 0.1578, 0.7695], ["O", 0.0047, 0.001, 0.6341], ["O", 0.1727, 0.3412, 0.6357], ["Zn", 0.0098, 0.1732, 0.6556], ["O", 0.5087, 0.0095, 0.6351], ["O", 0.1811, 0.4074, 0.7902], ["Zn", 0.227, 0.8085, 0.7641], ["O", 0.2919, 0.1772, 0.8367], ["O", 0.0886, 0.1121, 0.7922], ["O", 0.043, 0.6942, 0.7371], ["O", 0.8664, 0.023, 0.6845], ["Zn", 0.2225, 0.3088, 0.8208], ["O", 0.9266, 0.7483, 0.9077], ["O", 0.2955, 0.9737, 0.9048], ["O", 0.86, 0.5167, 0.6927], ["O", 0.8386, 0.1713, 0.6352], ["Zn", 0.3243, 0.2742, 0.878], ["O", 0.1594, 0.3257, 0.9637], ["Zn", 0.0921, 0.0128, 0.8321], ["Zn", 0.5308, 0.0187, 0.7144], ["Zn", 0.3433, 0.3462, 0.6626], ["O", 0.4937, 0.5086, 0.9645], ["O", 0.3418, 0.6551, 0.9643], ["O", 0.1692, 0.0165, 0.7342], ["O", 0.0153, 0.8558, 0.6851], ["O", 0.3418, 0.177, 0.6346], ["Zn", 0.9919, 0.4087, 0.7871], ["O", 0.319, 0.1524, 0.9631], ["Zn", 0.5093, 0.1766, 0.6597], ["O", 0.8321, 0.6631, 0.9643], ["Zn", 0.9025, 0.0844, 0.8026], ["Zn", 0.1932, 0.8585, 0.7094], ["Ta", 0.0216, 0.0309, 0.7103], ["O", 0.6496, 0.3259, 0.9663], ["Ta", 0.7144, 0.5506, 0.8847], ["O", 0.3694, 0.3336, 0.744], ["O", 0.3381, 0.6699, 0.6353], ["O", 0.9923, 0.9933, 0.9624], ["Zn", 0.1021, 0.9086, 0.8922], ["Zn", 0.6578, 0.4911, 0.9472], ["O", 0.336, 0.9034, 0.8427], ["Zn", 0.6786, 0.0079, 0.6618], ["Zn", 0.8355, 0.682, 0.7135], ["O", 0.6747, 0.8418, 0.6351], ["O", 0.1759, 0.8384, 0.6348], ["O", 0.6749, 0.3423, 0.6357], ["Zn", 0.4358, 0.0094, 0.8782], ["O", 0.5093, 0.3397, 0.6867], ["O", 0.6257, 0.9017, 0.8394], ["O", 0.6728, 0.5334, 0.7379], ["Zn", 0.3364, 0.9892, 0.9451], ["Zn", 0.3681, 0.0767, 0.8162], ["O", 0.1594, 0.8867, 0.7951], ["O", 0.1649, 0.6714, 0.685], ["Zn", 0.9661, 0.1158, 0.8855], ["Ta", 0.1424, 0.7401, 0.8274], ["Zn", 0.5409, 0.3579, 0.7654], ["O", 0.0066, 0.3702, 0.6889], ["O", 0.9748, 0.3111, 0.8853], ["Zn", 0.6812, 0.3622, 0.7123], ["O", 0.802, 0.4673, 0.8587], ["Zn", 0.0089, 0.6678, 0.9367], ["Zn", 0.1595, 0.1596, 0.9425], ["O", 0.3667, 0.5289, 0.6874], ["O", 0.9289, 0.0332, 0.8449], ["Zn", 0.182, 0.2698, 0.7599], ["O", 0.3211, 0.5139, 0.9114], ["Zn", 0.6535, 0.9235, 0.8813], ["O", 0.9867, 0.5751, 0.8068], ["O", 0.0036, 0.5025, 0.6352], ["Zn", 0.3639, 0.1774, 0.7174], ["O", 0.6246, 0.4782, 0.7986], ["O", 0.173, 0.1669, 0.6836], ["O", 0.1463, 0.1287, 0.8999], ["Zn", 0.8483, 0.8392, 0.9353], ["Zn", 0.0209, 0.9228, 0.7705], ["Zn", 0.8439, 0.3415, 0.6598], ["O", 0.5339, 0.075, 0.8027], ["Zn", 0.6762, 0.9937, 0.9425], ["Zn", 0.6655, 0.5075, 0.6586], ["O", 0.5007, 0.5022, 0.6349], ["Zn", 0.1836, 0.0095, 0.6568], ["Zn", 0.8567, 0.1975, 0.7165], ["O", 0.5071, 0.9976, 0.9632], ["Zn", 0.7043, 0.8746, 0.7499], ["Zn", 0.0087, 0.6719, 0.6585], ["Zn", 0.7921, 0.3176, 0.8845], ["O", 0.6984, 0.0431, 0.7408], ["Zn", 0.521, 0.6826, 0.6616], ["Ta", 0.0352, 0.5248, 0.7192], ["O", 0.0567, 0.8268, 0.8495], ["O", 0.5095, 0.8501, 0.6847], ["O", 0.8039, 0.982, 0.9104], ["O", 0.3599, 0.8623, 0.7335], ["O", 0.2071, 0.5535, 0.7369], ["O", 0.8435, 0.6678, 0.6348], ["Zn", 0.7647, 0.8329, 0.8328], ["O", 0.2893, 0.7243, 0.7973], ["Zn", 0.1864, 0.5096, 0.6623]]}, "definitions": "The barrier for holes is the channel's valence edge less the insulator's, and that for electrons is the insulator's conduction edge less the channel's. By our own rule, the glass's valence edge passes over one filled level for every 20 anions, which in oxides usually puts it 0.2 to 0.7 eV under the highest, and with nitrogen can put it further. Its conduction edge passes over up to as many empty levels that are spread over fewer than ten atoms.", "run_times": ["r²SCAN and HSE06 on the channel's crystal (8 atoms): 8 s on 16 vCPUs (Intel Xeon).", "melt, quench and vibrations of the glass with PET-MAD, 6 runs (131 atoms): 2,982 to 3,126 s each on 4 vCPUs (AMD EPYC).", "r²SCAN relaxation of the glass in the DFT code, 6 runs (131 atoms): 144 to 1,215 s each on 16 vCPUs (AMD EPYC, Intel Xeon).", "levels of the glass in the DFT code, once with HSE06 and twice with dielectric-dependent PBE0, 6 runs (131 atoms): 438 to 1,562 s each on 16 vCPUs (AMD EPYC, Intel Xeon).", "melt and quench of the insulator on the channel with PET-MAD, 10 runs (303 atoms): 1,312 to 2,355 s each on 16 vCPUs (AMD EPYC).", "r²SCAN relaxation of the stack in the DFT code, 10 runs (399 atoms): 223 to 503 s each on 16 vCPUs (AMD EPYC, Intel Xeon)."]}